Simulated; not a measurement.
{"formula": "ZrPt3", "space_group": "Pm-3m", "property": "Seebeck coefficient against doping and temperature", "of": {"carriers": "holes"}, "method": {"name": "Boltzmann equation at a constant relaxation time, on r²SCAN's bands with spin–orbit coupling", "program": "The DFT code and BoltzTraP2 26.3.1", "known_error": "In our tests on six undoped semimetals at 300 K, it had the wrong sign in four, and missed the measured coefficients by 9 to 177 μV/K. In later tests with the DFT code on ScAs and WSi₂, whose bands overlap by over 1 eV, it had the right signs, and missed their small coefficients by up to 7 μV/K. Our only test on a doped crystal whose bands overlap by over 0.1 eV in r²SCAN was Cu₃SbSe₄, which is really a semiconductor, and there it missed measured coefficients by up to 340 μV/K."}, "notes": ["Each mass is that of one parabolic band with as many holes and the same conductivity or Seebeck coefficient. Those are of the holes alone, and count the undoped crystal's own among them. The Seebeck mass is null where no such band was found.", "While one sign of carrier conducts, the coefficient depends on how the relaxation time changes with energy, and not on its length. The second set of values has scattering in proportion to the density of states, which in doped crystals missed measurements by more, nearly always falling short, and sometimes had the wrong sign. Among undoped semimetals it had the measured sign in CoSi, NbP, NbAs, TaAs and ScAs, but on r²SCAN's bands not in Fe₂VAl.", "Doping only moves the Fermi level in the static crystal's bands, which is crude at 10²¹ per cm³. Phonon drag and polarons are left out, and whether the crystal can be so doped or so heated isn't calculated.", "The remaining notes are on the crystal's structure and ground state.", "A real form can lie above another if it is made at high pressure or temperature. DFT can also misrank two forms, as r²SCAN puts rutile above anatase, and hcp Co above bcc."], "caution": "Some of these results are doubtful; see the notes after them.", "values": {"net_doping_per_cm3": [1e+18, 1e+19, 1e+20, 1e+21], "seebeck_coefficient_microvolt_per_K": {"300 K": [-12, -12, -8, 2], "600 K": [-20, -20, -17, 5], "900 K": [-24, -23, -21, 9]}, "seebeck_coefficient_with_scattering_by_density_of_states_microvolt_per_K": {"300 K": [60, 61, 64, -3], "600 K": [80, 80, 76, -9], "900 K": [81, 81, 76, -11]}, "conductivity_over_relaxation_time_1e18_per_ohm_m_s": {"300 K": [94, 94, 93, 98], "600 K": [97, 97, 95, 96], "900 K": [98, 98, 97, 97]}, "undoped_seebeck_coefficient_microvolt_per_K": {"300 K": -12, "600 K": -20, "900 K": -24}, "undoped_seebeck_coefficient_with_scattering_by_density_of_states_microvolt_per_K": {"300 K": 60, "600 K": 80, "900 K": 82}, "undoped_conductivity_over_relaxation_time_1e18_per_ohm_m_s": {"300 K": 94, "600 K": 97, "900 K": 98}, "undoped_carriers_of_each_sign_per_cm3": {"300 K": 5.4e+20, "600 K": 5.7e+20, "900 K": 6.1e+20}, "fermi_level_below_the_valence_band_top_eV": {"300 K": [0.98, 0.99, 1.0, 1.41], "600 K": [1.01, 1.01, 1.03, 1.4], "900 K": [1.05, 1.05, 1.06, 1.39]}, "conductivity_mass_in_electron_masses": {"300 K": [0.25, 0.25, 0.25, 0.31], "600 K": [0.25, 0.25, 0.25, 0.32], "900 K": [0.26, 0.26, 0.26, 0.33]}, "seebeck_mass_in_electron_masses": {"300 K": [0.23, 0.24, 0.32, null], "600 K": [0.19, 0.19, 0.19, 0.15], "900 K": [0.19, 0.19, 0.19, 0.2]}, "highest_power_factor_over_relaxation_time_1e10_W_per_m_K2_s": {"300 K": 0.39, "600 K": 0.25, "900 K": 0.83}, "doping_at_that_power_factor_per_cm3": {"300 K": 7e+20, "600 K": 1e+21, "900 K": 1e+21}, "seebeck_coefficient_at_that_power_factor_microvolt_per_K": {"300 K": 7, "600 K": 5, "900 K": 9}, "overlap_of_these_bands_eV": 1.82}, "structure": {"cell": {"a": 4.022}, "sites": [["Zr", "1a", 0, 0, 0], ["Pt", "3c", 0, 0.5, 0.5]], "relaxed_in": "r²SCAN", "starting_structure": "a measured one from the Crystallography Open Database"}, "ground_state": {"method": "r²SCAN", "program": "dft", "energy_above_hull_meV_per_atom": 14, "magnetic_order": "none"}, "notes_on_the_results": {"notes": ["The undoped crystal's own electrons and holes change the coefficient by 10 μV/K or more up to 10²⁰ per cm³ at 300 K, up to 10²⁰ at 600 K and up to 10²⁰ at 900 K, and the second set's often at heavier doping and lower temperature too. Those values, of which some even have their sign reversed, hang on the overlap, and on giving electrons and holes the same relaxation time. HSE06 gives these bands no gap.", "The bands have an overlap of 1.82 eV, against an overlap of 1.97 eV without spin–orbit coupling. A narrow gap or an overlap can change much with the method, and these results with it.", "Within 0.3 eV of their top, the valence bands have maxima at Γ (one valley).", "BoltzTraP2 interpolated the bands from 716 k-points that symmetry leaves distinct, and misses further points in and around the overlap by about 1 meV.", "If the real crystal has a gap, even HSE06 may leave it too narrow or closed, since the structure was relaxed without one, which can move the bonds that set it.", "The undoped values hang on the overlap, and the coefficient above all on the assumption that electrons and holes have the same relaxation time. At 300, 600 and 900 K the two sets disagree even in its sign, so the bands alone don't settle it.", "The highest power factor is sought among the dopings of 10¹⁷ to 10²¹ per cm³ that give the coefficient the carriers' own sign, and leave the Fermi level within 0.5 eV of the overlap. At 600 and 900 K it is still rising at one of those limits. At 300, 600 and 900 K its coefficient is under 100 μV/K in size, so the carriers' own conduction of heat would leave a poor thermoelectric.", "The remaining notes are on the crystal's structure and ground state.", "The crystal lies 14 meV per atom above another structure of this formula, one from the Materials Project in space group P6_3/mmc."]}, "run_times": {"this_property": ["r²SCAN+SOC single point with band energies (4 atoms, 864 k-points, bands at 35 k-points): 11 s on 4 vCPUs (AMD EPYC).", "r²SCAN+SOC single point with band energies, 3 runs (4 atoms, 864 k-points): from 12 s (bands at 217 k-points) to 14 s (bands at 252 k-points) on 16 vCPUs (AMD EPYC), summing to 38 s.", "BoltzTraP2, band interpolation and Boltzmann transport (4 atoms, 10 bands, 716 irreducible k-points): 53 s on 4 vCPUs (AMD EPYC).", "BoltzTraP2, band interpolation and search for valleys (4 atoms, 10 bands, 716 irreducible k-points): 44 s on 4 vCPUs (AMD EPYC).", "Together these used 17 vCPU-minutes."]}}